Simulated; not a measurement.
{"formula": "Li5NbO5", "space_group": "C2/m", "property": "Seebeck coefficient against doping and temperature", "of": {"carriers": "holes"}, "method": {"name": "Boltzmann equation at a constant relaxation time, on HSE06's bands with spin–orbit coupling, as our own script fitted them to its levels and r²SCAN's", "program": "The DFT code and BoltzTraP2 26.3.1"}, "notes": ["BoltzTraP2 interpolated the bands from 528 k-points that symmetry leaves distinct, and misses further points near the edges by about 2 meV.", "Each mass is that of one parabolic band with as many holes and the same conductivity or Seebeck coefficient.", "The values without an axis are for grains of all orientations side by side. In so low a symmetry the axes are the conductivity's principal ones, which are found anew at each doping and temperature.", "While one sign of carrier conducts, the coefficient depends on how the relaxation time changes with energy, and not on its length. The second set of values has scattering in proportion to the density of states, which in doped crystals missed measurements by more, nearly always falling short, and sometimes had the wrong sign.", "Doping only moves the Fermi level in the static crystal's bands, which is crude at 10²¹ per cm³. Phonon drag and polarons are left out, and whether the crystal can be so doped or so heated isn't calculated.", "The remaining notes are on the crystal's structure and ground state.", "In a wide-gap oxide of Ti, V, Nb, Ta, Mo or W, the gap in r²SCAN is typically 0 to 15% below the measured edge of absorption, by our tests."], "caution": "Some of these results are doubtful; see the notes after them.", "structure": {"cell": {"a": 9.673, "b": 4.01, "c": 5.788, "beta": 108.77}, "sites": [["Li", "2a", 0, 0, 0], ["Li", "4i", 0.2875, 0, 0.1555], ["Li", "4i", 0.3091, 0, 0.6384], ["Nb", "2c", 0, 0, 0.5], ["O", "2d", 0, 0.5, 0.5], ["O", "4i", 0.1462, 0, 0.3263], ["O", "4i", 0.1576, 0, 0.8179]], "relaxed_in": "r²SCAN", "starting_structure": "a calculated one from the Materials Project"}, "values": {"net_doping_per_cm3": [1e+18, 1e+19, 1e+20, 1e+21], "seebeck_coefficient_microvolt_per_K": {"300 K": [720, 521, 324, 137], "600 K": [802, 604, 406, 214], "900 K": [851, 653, 455, 260]}, "seebeck_coefficient_with_scattering_by_density_of_states_microvolt_per_K": {"300 K": [676, 478, 282, 93], "600 K": [750, 552, 354, 161], "900 K": [801, 602, 404, 210]}, "seebeck_coefficient_by_axis_microvolt_per_K": {"best conducting": {"300 K": [720, 522, 324, 135], "600 K": [796, 597, 399, 206], "900 K": [841, 643, 445, 249]}, "second": {"300 K": [710, 511, 313, 122], "600 K": [783, 585, 387, 195], "900 K": [837, 639, 441, 249]}, "third": {"300 K": [888, 690, 496, 299], "600 K": [920, 722, 522, 312], "900 K": [922, 724, 525, 320]}}, "conductivity_over_relaxation_time_1e18_per_ohm_m_s": {"300 K": [0.016, 0.16, 1.6, 15], "600 K": [0.013, 0.13, 1.2, 12], "900 K": [0.01, 0.1, 1.0, 9.7]}, "conductivity_over_relaxation_time_by_axis_1e18_per_ohm_m_s": {"best conducting": {"300 K": [0.023, 0.23, 2.3, 22], "600 K": [0.018, 0.18, 1.8, 17], "900 K": [0.014, 0.14, 1.4, 13]}, "second": {"300 K": [0.023, 0.23, 2.2, 20], "600 K": [0.016, 0.16, 1.6, 14], "900 K": [0.012, 0.12, 1.2, 11]}, "third": {"300 K": [0.0012, 0.012, 0.13, 2.1], "600 K": [0.0034, 0.034, 0.35, 4.0], "900 K": [0.0043, 0.043, 0.44, 4.5]}}, "fermi_level_below_the_valence_band_top_eV": {"300 K": [-0.15, -0.1, -0.03, 0.05], "600 K": [-0.37, -0.25, -0.13, 0.0], "900 K": [-0.6, -0.42, -0.25, -0.06]}, "conductivity_mass_in_electron_masses": {"300 K": [1.8, 1.8, 1.8, 1.9], "600 K": [2.2, 2.2, 2.3, 2.4], "900 K": [2.8, 2.8, 2.8, 2.9]}, "seebeck_mass_in_electron_masses": {"300 K": [5.8, 5.8, 5.7, 5.4], "600 K": [5.4, 5.4, 5.4, 5.4], "900 K": [5.3, 5.3, 5.3, 5.3]}, "highest_power_factor_over_relaxation_time_1e10_W_per_m_K2_s": {"300 K": 28, "600 K": 53, "900 K": 66}, "doping_at_that_power_factor_per_cm3": {"300 K": 7e+20, "600 K": 1e+21, "900 K": 1e+21}, "seebeck_coefficient_at_that_power_factor_microvolt_per_K": {"300 K": 165, "600 K": 214, "900 K": 260}, "gap_of_these_bands_eV": 4.63}, "ground_state": {"method": "r²SCAN", "program": "dft", "energy_above_hull_meV_per_atom": 10, "magnetic_order": "none"}, "notes_on_the_results": {"notes": ["The bands are r²SCAN's, corrected by a fit to HSE06's own levels at 66 k-points. Near the edges the fit misses a point that is left out of it by about 3 meV, on average.", "The bands have a gap of 4.63 eV, against a gap of 3.59 eV in r²SCAN with spin–orbit coupling.", "Within 0.3 eV of their top, the valence bands have maxima at a point near k = (0, 0.56, 0) (2 valleys), at a point near k = (0.62, 0, 0.07) (2 valleys, 0.08 eV lower), at the zone-boundary point k = (0.5, 0.5, 0) (2 valleys, 0.16 eV lower) and at Γ (one valley, 0.21 eV lower). Here k is in the reciprocal axes of the conventional cell. Valleys with a barrier of under 15 meV between them count as one.", "The highest power factor is sought among the dopings of 10¹⁷ to 10²¹ per cm³ that give the coefficient the carriers' own sign, and leave the Fermi level within 0.5 eV of the gap. At 600 and 900 K it is still rising at one of those limits.", "The remaining notes are on the crystal's structure and ground state.", "Learned potentials relaxed some other structures of this formula and put them higher, and DFT didn't calculate them, so one may still be lower."], "on_the_method": {"known_error": "In our only tests with gaps over 1 eV in r²SCAN, on three oxides and TiCoSb, whose gaps reach 2.2 eV, it fell short of all 14 measured coefficients, typically by a third."}}, "run_times": {"this_property": ["r²SCAN+SOC single point with band energies, 7 runs (11 atoms, 100 k-points): from 6 s (bands at 18 k-points) to 15 s (bands at 148 k-points) on 16 vCPUs (AMD EPYC), summing to 76 s.", "Gaussian-process model of a hybrid's correction to the bands, 3 runs: 2 to 3 s each on 4 vCPUs, summing to 7 s.", "HSE06+SOC single point with band energies, 2 runs (11 atoms, 50 k-points, light settings): 35 s (bands at 20 k-points) and 55 s (bands at 28 k-points) on 16 vCPUs (AMD EPYC).", "BoltzTraP2, band interpolation and Boltzmann transport (11 atoms, 9 bands, 528 irreducible k-points): 9 s on 4 vCPUs (Intel Xeon).", "BoltzTraP2, band interpolation and search for valleys (11 atoms, 9 bands, 528 irreducible k-points): 5 s on 4 vCPUs (Intel Xeon).", "Together these used 46 vCPU-minutes."]}}